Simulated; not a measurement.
{"formula": "Mg5CuAg4", "space_group": "P4/mmm", "property": "plasma frequency and Fermi velocity", "method": {"name": "r²SCAN", "program": "The DFT code and BoltzTraP2 26.3.1", "known_error": "In our tests on 28 metals, its plasma frequencies missed the measured ones by 13% in the median and were mostly too high, most of all in the magnets Fe and FeSn, at 1.7 and 2.6 times the measured."}, "notes": ["BoltzTraP2 interpolated the bands from 5046 irreducible k-points. The sums over the Fermi surface are at 300 K, without spin–orbit coupling. The plasma frequency is Drude's, unscreened. All electrons are taken to have one mean free path λ, which isn't calculated. Correlations that make electrons heavier are left out."], "values": {"plasma_frequency_eV": 8.2, "rms_fermi_velocity_1e5_m_per_s": 12.8, "resistivity_times_mean_free_path_1e-16_ohm_m2": 9.66, "lowest_plasma_frequency_eV": 8.08, "highest_plasma_frequency_eV": 8.25, "resistivity_times_mean_free_path_along_best_axis_1e-16_ohm_m2": 9.38, "resistivity_times_mean_free_path_along_worst_axis_1e-16_ohm_m2": 10.3}, "structure": {"cell": {"a": 3.266, "c": 16.361}, "sites": [["Mg", "1a", 0, 0, 0], ["Mg", "2g", 0, 0, 0.2047], ["Mg", "2g", 0, 0, 0.409], ["Cu", "1d", 0.5, 0.5, 0.5], ["Ag", "2h", 0.5, 0.5, 0.1026], ["Ag", "2h", 0.5, 0.5, 0.3074]], "relaxed_in": "r²SCAN", "starting_structure": "a calculated one from the Alexandria database"}, "ground_state": {"method": "r²SCAN", "program": "dft", "energy_above_hull_meV_per_atom": 14, "magnetic_order": "none"}, "notes_on_the_results": {"notes": ["The plasma frequency is 8.25 eV in the ab plane and 8.08 along c, with a root mean square of 8.20. On their own k-mesh, these sums have 0.27 states per eV and atom at the Fermi level.", "The resistivity times λ is 9.38 × 10⁻¹⁶ Ω m² in the ab plane and 10.3 along c, with a harmonic mean of 9.66."]}, "run_times": {"this_property": ["r²SCAN single point with band energies (10 atoms, 288 k-points, bands at 56 k-points): 22 s on 4 vCPUs (AMD EPYC).", "r²SCAN single point with band energies, 15 runs (10 atoms, 288 k-points): from 13 s (bands at 128 k-points) to 26 s (bands at 1,009 k-points) on 16 vCPUs (AMD EPYC), summing to 5.0 min.", "BoltzTraP2, band interpolation and Boltzmann transport, 5 runs (10 atoms): from 19 s (8 bands, 128 irreducible k-points) to 49 s (8 bands, 1,890 irreducible k-points) on 4 vCPUs (AMD EPYC), summing to 2.2 min.", "BoltzTraP2, band interpolation and Boltzmann transport (10 atoms, 9 bands, 5,046 irreducible k-points): 2.3 min on 32 vCPUs (AMD EPYC).", "Together these used 2.8 vCPU-hours."]}}